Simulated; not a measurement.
{"formula": "CaMg2ZnF8", "space_group": "Cmmm", "property": "spin–orbit splittings at the band edges", "method": {"name": "r²SCAN with spin–orbit coupling", "program": "dft", "known_error": "In our tests on 11 semiconductors with no atom heavier than tellurium, r²SCAN's split-off energies were typically 5% under the measured ones (in Carrier and Wei, arXiv:cond-mat/0403409), while its gaps are usually too narrow, and its spin splittings have had only one test against measurement (Sakano et al., arXiv:1205.3005)."}, "notes": ["The bands, and so the gap, were made self-consistent with spin–orbit coupling, with no atom moved.", "The crystal has an inversion, which with time reversal keeps every level twofold, so no band's spins are split.", "Coordinates of k are in the reciprocal axes of the conventional cell.", "The remaining notes are on the crystal's structure and ground state.", "The gap of a halide in r²SCAN is typically 25 to 35% too narrow, by our tests."], "structure": {"cell": {"a": 6.734, "b": 6.839, "c": 6.356}, "sites": [["Ca", "2a", 0, 0, 0], ["Mg", "4l", 0, 0.5, 0.2587], ["Zn", "2d", 0, 0, 0.5], ["F", "4i", 0, 0.3228, 0], ["F", "4j", 0, 0.3052, 0.5], ["F", "8o", 0.2081, 0, 0.2709]], "relaxed_in": "r²SCAN", "starting_structure": "a calculated one from the Alexandria database"}, "values": {"r²SCAN_gap_without_the_coupling_eV": 6.48, "r²SCAN_gap_with_the_coupling_eV": 6.47, "valence_top_at": "near k = (0, 0.5, 0.5)", "conduction_bottom_at": "Γ", "valence_spin_splitting_meV": 0, "valence_spin_splitting_coefficient_α_eV_Å": 0, "conduction_spin_splitting_meV": 0, "conduction_spin_splitting_coefficient_α_eV_Å": 0}, "ground_state": {"method": "r²SCAN", "program": "dft", "energy_above_hull_meV_per_atom": 46, "magnetic_order": "none"}, "notes_on_the_results": {"notes": ["Without the coupling, neither edge is a threefold level that lies clear of the other bands, so no split-off energy is given."]}, "run_times": {"this_property": ["r²SCAN+SOC single point with band energies (12 atoms, 72 k-points, with a search for the band edges over many further k-points): 10 s on 16 vCPUs (AMD EPYC)."]}}